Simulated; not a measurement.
{"formula": "SrLaAgSe3", "space_group": "Cmcm", "property": "effective masses", "method": {"name": "r²SCAN+rVV10 without spin–orbit coupling or phonons, as the bare bands' conductivity masses, averaged over each edge's carriers at 300 K", "program": "The DFT code and BoltzTraP2 26.3.1", "known_error": "In our tests against HSE06 with spin–orbit coupling, r²SCAN's mean masses were 8% off for the electrons of 12 semiconductors and 13% off for the holes of nine, which were mostly too light."}, "notes": ["A carrier's mass is the harmonic mean over directions.", "The distance to the next band is the least at one k-point, among the states within 0.1 eV of the edge.", "Coordinates of k are in the reciprocal axes of the conventional cell.", "The remaining notes are on the crystal's structure and ground state.", "r²SCAN+rVV10 puts Cu's and Ag's filled d levels too high, so such a compound's gap is typically 0.6 to 1.1 eV too narrow, and can close."], "structure": {"cell": {"a": 4.274, "b": 13.797, "c": 11.077}, "sites": [["Ag", "4c", 0, 0.4755, 0.25], ["Sr", "4c", 0, 0.7544, 0.25], ["La", "4a", 0, 0, 0], ["Se", "4c", 0, 0.0913, 0.25], ["Se", "8f", 0, 0.355, 0.067]], "relaxed_in": "r²SCAN+rVV10", "starting_structure": "a calculated one from the Alexandria database"}, "values": {"electron_mass_mₑ": 0.92, "electron_masses_by_direction_mₑ": {"along a": 0.55, "along b": 1.4, "along c": 1.4}, "electron_density_of_states_mass_mₑ": 1.0, "effective_density_of_conduction_states_at_300_K_per_cm3": 2.6e+19, "conduction_bottom_at": "zone-boundary point k = (0, 1, 0)", "distance_to_the_next_conduction_band_eV": 0.16, "hole_mass_mₑ": 1.1, "hole_masses_by_direction_mₑ": {"along c": 0.84, "along a": 1.1, "along b": 1.7}, "hole_density_of_states_mass_mₑ": 1.2, "effective_density_of_valence_states_at_300_K_per_cm3": 3.4e+19, "valence_top_at": "Γ", "distance_to_the_next_valence_band_eV": 0.0}, "ground_state": {"method": "r²SCAN+rVV10", "program": "dft", "energy_above_hull_meV_per_atom": 19, "magnetic_order": "none"}, "run_times": {"this_property": ["r²SCAN+rVV10 single point with band energies, 6 runs (12 atoms, 40 k-points): from 10 s (bands at 42 k-points) to 45 s (bands at 247 k-points) on 16 vCPUs (AMD EPYC), summing to 2.5 min.", "BoltzTraP2, band interpolation and Boltzmann transport (12 atoms, 6 bands, 494 irreducible k-points): 18 s on 4 vCPUs (AMD EPYC).", "Together these used 41 vCPU-minutes."]}}